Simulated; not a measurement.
{"formula": "Na2MoF6", "space_group": "P4_2/mnm", "property": "refractive index and optical absorption", "method": {"name": "r²SCAN+U by independent particles, moved to HSE06's gap, without excitons, local fields, phonons or spin–orbit coupling", "program": "dft", "known_error": "We have no test on magnets, and in our tests on 54 other crystals with direct gaps over 1.2 eV, it missed the refractive index measured below the gap by 3% on average."}, "notes": ["In a magnet one shift for all transitions is crude, and those within an ion's own shell, which colour many such crystals, are missing.", "The onsets share the error of HSE06's gap. In our one test on a magnet of a 4d or 5d metal HSE06's gap was about 2 eV wider than the measured one, and in 44 magnetic insulators of 3d metals it missed by 0.7 eV on average.", "The remaining notes are on the crystal's structure and ground state.", "The gap in r²SCAN+U may be too narrow, but a U on Mo or W can also open a gap in a crystal that is really a metal.", "r²SCAN+U can choose the wrong magnetic order, or give one to a crystal that really has none."], "caution": "The crystal's structure or ground state is in some doubt; see the notes after the results.", "structure": {"cell": {"a": 4.989, "c": 10.182}, "sites": [["Na", "4e", 0, 0, 0.3352], ["Mo", "2a", 0, 0, 0], ["F", "4f", 0.2764, 0.2764, 0], ["F", "8j", 0.3167, 0.3167, 0.3529]], "relaxed_in": "r²SCAN+U (U = 2.7 eV on Mo)", "starting_structure": "a calculated one from the Alexandria database"}, "values": {"refractive_index_at_long_wavelengths": 1.49, "electronic_permittivity": 2.23, "refractive_index_at_589_nm": 1.51, "refractive_index_at_589_nm_by_polarisation": {"across c": 1.5, "along c": 1.52}, "birefringence_at_long_wavelengths": 0.018, "birefringence_at_589_nm": 0.02, "abbe_number": null, "onset_of_direct_absorption_at_1_per_μm_eV": 5.46, "onset_above_band_gap_eV": 3.16, "onset_of_direct_absorption_at_10_per_μm_eV": 5.66, "direct_absorption_at_589_nm_per_μm": 0, "efficiency_of_an_ideal_solar_cell_0.5_μm_thick_by_direct_absorption_percent": 0.8}, "ground_state": {"method": "r²SCAN+U", "program": "dft", "energy_above_hull_meV_per_atom": 0, "magnetic_order": "ferromagnetic", "kind_of_order_is_decided_in_this_method": false}, "notes_on_the_results": {"notes": ["Every transition is moved up by 0.36 eV, which makes the least direct gap 2.31 eV, as in HSE06. That is also its band gap, to within 0.02 eV.", "The transition across r²SCAN+U's least direct gap, at M, is forbidden or nearly so: its Kane energy 2|p|²/m is under 0.01 eV. No transition at that point up to 3.0 eV higher has a mean Kane energy of 1 eV.", "Direct absorption that is under 1 per μm, but can still matter in a thick piece, begins at the least direct gap of 2.31 eV.", "The polarisations' onsets lie close together: their spread, from where one reaches 1 per μm to where all do, is 0.04 eV.", "Up to 9 eV, the mean ε₂, smoothed by 0.1 eV, has peaks of 1.1 at 5.9 eV, 1.0 at 6.9 eV and 1.5 at 8.0 eV.", "The mean index rises by 0.0063 from 656 to 486 nm, for an Abbe number of 80.6, which doesn't count, since the crystal absorbs at or near those wavelengths.", "Sunlight (AM1.5G) offers 9.1 mA/cm² above the band gap of 2.29 eV, of which a film 500 nm thick on a mirror, with no reflection at its front, absorbs 0.4. With only the radiative loss of a perfect absorber with that gap, a film's efficiency would be 0.8%.", "The remaining notes are on the crystal's structure and ground state.", "The magnetic order is undecided, since the lowest states are too close to rank with confidence."]}, "run_times": {"this_property": ["HSE06 single point with band energies, 2 runs (18 atoms, 36 k-points, bands at 3 k-points, spin-polarised): 22 to 88 s each on 16 vCPUs.", "PBEsol+U single point, 2 runs (18 atoms, 8 k-points, spin-polarised): 7 to 8 s each on 4 vCPUs (Intel Xeon).", "PBEsol+U search for the lowest filling of the orbitals (18 atoms, 8 k-points, spin-polarised, light settings): 2.1 min on 4 vCPUs (Intel Xeon).", "r²SCAN+U single point with independent-particle optics (18 atoms, 144 k-points, 141 bands, k·p interpolation between the k-points, spin-polarised): 2.8 min on 4 vCPUs (Intel Xeon).", "r²SCAN+U single point with independent-particle optics (18 atoms, 144 k-points, 1 k-point for the optics, 36 empty bands, spin-polarised): 99 s on 4 vCPUs (Intel Xeon).", "Together these used 57 vCPU-minutes."]}}